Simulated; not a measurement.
{"material": "amorphous Al₆₂Si₂₈Zr₁₀ oxide", "family": "amorphous high-κ oxides", "design": {"base": "Al", "second": "Si", "second_percent": 28, "third": "Zr", "third_percent": 10, "fourth": null, "fourth_percent": 0, "nitrogen": 0}, "nominal_atomic_percent": {"Al": 23.05, "O": 62.83, "Si": 10.41, "Zr": 3.72}, "method": "One cell of this glass, which learned potentials quenched from the melt and DFT then relaxed. One cell's values scatter about the glass's. Springs kept the hot anions from pairing. So fast a quench leaves more disorder than a real glass has, and the composition may really crystallise or unmix. VASP then calculated the cells in r²SCAN+rVV10 at one k-point, without spin. A cell counts as relaxed if no force is over 0.15 eV/Å. A learned potential proposes how the ions follow a strain or a field, and directions in which it slides are pinned. That can leave one cell's modulus a fifth too high. The moduli are Voigt's averages, an upper bound. Neighbours are counted within 1.32 times the cation's usual distance to its three nearest anions, and their means are over the cations. The mean bond length averages each kind of bond's median. The formation energy is from the elements' crystals and molecules, whose runs had their own cutoff and k-meshes, with no correction. The electrons' responses are plain r²SCAN's. The spectrum is of independent electrons on a finer mesh, with the empty bands raised by HSE06's shift. Tauc's line is fitted where α is 30,000 to 200,000 per cm, and no gap is given where it ends well below the cells' lowest transitions. The index is at 633 nm, from ε∞ in a finite field, with that spectrum's dispersion.", "check_against_measurements": {"summary": "Against measurements on dense films and bulk glasses of oxides and oxynitrides, this method's mean error, and its root-mean-square error in a change, were: density 1% low and 5% (45 cases); Young's modulus 18% low and 21% (29 cases); index 1% high and 3% (34 cases); dielectric constant κ 3% low and 37% (76 cases); Tauc gap 13% low and 23% (31 cases, and 1 with no value). Over amorphous materials of all sorts, they were 1% high and 2% for 50 bond lengths, and 1% high and 13% for 53 coordination numbers. No formation energy or thermal conductivity was compared.", "properties": {"density": {"bar": "met", "least_change_taken_as_resolved": "12%"}, "Young's modulus": {"bar": "missed, with an error in a change of 21% (23% among films), against a bar of 11% and 64% for predicting no change", "least_change_taken_as_resolved": "26%"}, "refractive index": {"bar": "missed, with an error in a change of 4.1% among films, against a bar of 3.5% and 19% for predicting no change", "least_change_taken_as_resolved": "7%"}, "dielectric constant κ": {"bar": "missed, with an error in a change of 37% (45% among films), against a bar of 15% and 90% for predicting no change", "least_change_taken_as_resolved": "57%"}, "Tauc gap": {"bar": "missed, with an error in a change of 23%, against a bar of 9% and 39% for predicting no change", "least_change_taken_as_resolved": "26%"}, "mean bond length": {"bar": "missed, with an error in a change of 2.7% among films, against a bar of 2% and 22% for predicting no change", "least_change_taken_as_resolved": "4%"}, "mean coordination number": {"bar": "missed, with an error in a change of 13% (15% among films), against a bar of 10% and 69% for predicting no change", "least_change_taken_as_resolved": "17%"}}}, "atoms_in_the_cell": {"Al": 22, "O": 61, "Si": 10, "Zr": 4}, "density_g_per_cm3": 3.353, "youngs_modulus_gpa": 134.93, "mean_coordination": 4.639, "mean_bond_length_angstrom": 1.819, "formation_energy_ev_per_atom": -3.172, "static_dielectric_constant": 8.635, "refractive_index": 1.712, "tauc_gap_ev": 5.688, "bulk_modulus_gpa": 102.27, "shear_modulus_gpa": 52.702, "electronic_dielectric_constant": 2.882, "hse06_gap_between_levels_at_gamma_ev": 5.581, "failures": [], "structure_from_the_learned_potential": {"cubic_cell_side_angstrom": 10.329, "positions_angstrom": {"Al": [[4.201, 5.465, 2.472], [5.041, 8.04, 3.6], [10.019, 4.739, 3.827], [8.028, 2.201, 3.216], [5.512, 0.778, 4.433], [8.941, 5.727, 6.435], [10.133, 8.698, 7.109], [4.633, 1.752, 10.233], [8.504, 9.828, 4.657], [5.235, 9.258, 0.212], [4.145, 9.854, 7.798], [0.194, 7.787, 4.554], [2.475, 4.893, 5.297], [3.452, 5.681, 7.662], [1.45, 9.14, 9.414], [6.248, 3.829, 1.414], [6.547, 6.759, 0.944], [3.284, 7.401, 0.055], [6.284, 4.872, 7.155], [5.119, 3.507, 4.216], [6.397, 7.28, 8.387], [8.772, 4.79, 0.991]], "O": [[10.203, 4.736, 2.115], [8.741, 8.116, 4.182], [9.23, 2.911, 4.388], [5.164, 9.733, 3.519], [5.729, 4.549, 2.938], [2.643, 6.46, 6.289], [6.282, 3.385, 8.096], [8.543, 5.573, 4.616], [7.84, 6.609, 2.258], [9.176, 8.935, 0.893], [5.663, 4.052, 5.792], [6.344, 7.226, 4.518], [8.655, 9.453, 6.514], [6.334, 2.181, 3.673], [0.893, 4.085, 5.061], [5.222, 7.513, 10.0], [0.585, 1.794, 6.311], [3.932, 8.896, 6.345], [2.976, 1.047, 7.458], [6.709, 9.597, 0.976], [2.308, 0.028, 2.984], [4.405, 4.348, 0.966], [10.171, 0.007, 4.458], [7.007, 5.1, 0.395], [9.681, 6.342, 0.374], [6.211, 2.377, 0.326], [3.733, 9.012, 1.121], [1.383, 8.614, 5.592], [1.518, 7.829, 0.266], [5.142, 6.098, 7.744], [3.842, 1.353, 1.373], [7.023, 0.234, 5.328], [10.025, 8.222, 8.844], [3.524, 4.602, 3.944], [1.738, 0.189, 0.266], [5.218, 6.975, 2.149], [0.746, 6.247, 3.898], [8.152, 0.387, 2.846], [7.812, 0.991, 7.978], [9.266, 3.572, 10.029], [1.859, 3.602, 0.538], [6.364, 8.893, 7.729], [4.309, 2.031, 5.015], [0.902, 9.958, 7.85], [3.448, 7.546, 4.145], [8.672, 1.074, 0.285], [0.588, 8.542, 2.861], [7.58, 7.444, 9.781], [9.32, 4.026, 6.798], [4.802, 0.202, 9.418], [7.543, 6.072, 7.402], [3.121, 4.131, 6.819], [0.813, 2.0, 8.835], [2.835, 6.255, 1.572], [3.087, 8.588, 8.838], [3.016, 5.607, 9.372], [7.972, 3.438, 1.998], [5.458, 0.703, 7.047], [9.99, 7.09, 6.306], [0.218, 1.156, 2.16], [3.834, 2.98, 9.211]], "Si": [[10.123, 3.062, 5.777], [8.17, 10.19, 1.253], [1.36, 1.172, 7.593], [2.902, 0.062, 1.477], [7.086, 10.211, 7.009], [0.691, 10.224, 3.094], [3.206, 4.156, 10.202], [9.134, 7.748, 10.099], [2.891, 7.991, 5.583], [7.728, 6.844, 3.85]], "Zr": [[4.55, 2.524, 6.996], [0.91, 6.686, 1.824], [7.729, 2.453, 9.266], [0.411, 2.201, 0.418]]}}, "structure_relaxed_by_dft": {"cubic_cell_side_angstrom": 10.314, "positions_angstrom": {"Al": [[4.206, 5.453, 2.469], [5.028, 8.03, 3.582], [9.996, 4.726, 3.827], [8.032, 2.194, 3.199], [5.506, 0.78, 4.392], [8.931, 5.719, 6.437], [10.12, 8.692, 7.093], [4.625, 1.741, 10.215], [8.478, 9.814, 4.651], [5.221, 9.229, 0.223], [4.141, 9.84, 7.791], [0.193, 7.781, 4.546], [2.466, 4.894, 5.281], [3.44, 5.679, 7.648], [1.437, 9.118, 9.401], [6.244, 3.81, 1.412], [6.543, 6.737, 0.938], [3.265, 7.38, 0.046], [6.28, 4.867, 7.148], [5.12, 3.502, 4.203], [6.378, 7.27, 8.378], [8.765, 4.781, 0.98]], "O": [[10.19, 4.723, 2.114], [8.723, 8.104, 4.169], [9.215, 2.908, 4.381], [5.163, 9.719, 3.479], [5.737, 4.548, 2.933], [2.642, 6.459, 6.272], [6.272, 3.38, 8.085], [8.526, 5.563, 4.619], [7.831, 6.594, 2.252], [9.169, 8.924, 0.891], [5.661, 4.043, 5.783], [6.321, 7.214, 4.513], [8.635, 9.443, 6.503], [6.332, 2.18, 3.641], [0.884, 4.089, 5.069], [5.206, 7.492, 9.983], [0.587, 1.786, 6.3], [3.938, 8.891, 6.331], [2.977, 1.038, 7.445], [6.698, 9.587, 0.966], [2.307, 0.038, 3.001], [4.409, 4.336, 0.965], [10.148, 10.312, 4.467], [6.999, 5.082, 0.388], [9.667, 6.326, 0.369], [6.199, 2.366, 0.32], [3.714, 8.989, 1.124], [1.377, 8.61, 5.592], [1.501, 7.805, 0.26], [5.13, 6.088, 7.727], [3.826, 1.356, 1.371], [6.994, 0.236, 5.317], [10.009, 8.21, 8.825], [3.521, 4.589, 3.935], [1.713, 0.178, 0.285], [5.216, 6.962, 2.139], [0.744, 6.235, 3.897], [8.144, 0.376, 2.844], [7.833, 1.005, 7.957], [9.267, 3.579, 10.004], [1.858, 3.606, 0.55], [6.358, 8.884, 7.723], [4.315, 2.021, 4.998], [0.893, 9.948, 7.847], [3.431, 7.548, 4.123], [8.664, 1.082, 0.292], [0.594, 8.535, 2.859], [7.564, 7.431, 9.77], [9.294, 4.013, 6.801], [4.778, 0.186, 9.417], [7.535, 6.068, 7.405], [3.11, 4.128, 6.803], [0.835, 2.017, 8.827], [2.841, 6.238, 1.566], [3.072, 8.568, 8.819], [3.012, 5.598, 9.357], [7.972, 3.426, 1.982], [5.465, 0.717, 7.075], [9.971, 7.084, 6.295], [0.216, 1.181, 2.187], [3.825, 2.969, 9.196]], "Si": [[10.105, 3.054, 5.775], [8.16, 10.175, 1.25], [1.363, 1.173, 7.588], [2.89, 0.06, 1.488], [7.077, 10.206, 7.005], [0.689, 10.217, 3.106], [3.205, 4.149, 10.189], [9.121, 7.735, 10.084], [2.887, 7.992, 5.571], [7.71, 6.831, 3.846]], "Zr": [[4.547, 2.526, 6.983], [0.915, 6.66, 1.825], [7.728, 2.46, 9.253], [0.414, 2.206, 0.428]]}}, "run_times": ["melt and quench on the learned potential PET-MAD-S 1.6 (with VASP's single points, to correct its pressure), 6 runs (97 to 102 atoms): 6,141 to 10,035 s each on 4 vCPUs (AMD EPYC).", "r²SCAN+rVV10 relaxation in VASP, 6 runs (97 to 102 atoms): 238 to 469 s each on 16 vCPUs (AMD EPYC, Intel Xeon).", "r²SCAN response to a field in VASP, 4 runs (97 to 102 atoms): 707 to 1,367 s each on 16 vCPUs (AMD EPYC, Intel Xeon).", "r²SCAN+rVV10 force constants in VASP, 4 runs (97 to 102 atoms): 519 to 1,084 s each on 16 vCPUs (AMD EPYC).", "r²SCAN+rVV10 elastic constants in VASP, 6 runs (97 to 102 atoms): 589 to 1,252 s each on 16 vCPUs (AMD EPYC, Intel Xeon).", "HSE06 levels in VASP, 4 runs (97 to 102 atoms): 127 to 173 s each on 16 vCPUs (AMD EPYC, Intel Xeon).", "r²SCAN optical spectrum in VASP, 4 runs (97 to 102 atoms): 322 to 684 s each on 16 vCPUs (AMD EPYC, Intel Xeon)."]}